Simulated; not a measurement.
{"formula": "Sc3P2Se", "space_group": "P-3m1", "property": "orbital make-up of the electronic states", "method": {"name": "r²SCAN, with Löwdin's projections of the states", "program": "our DFT code", "known_error": "In our tests on 61 crystals, our DFT code and VASP agreed within 0.05 eV on a centre and 1 point on a share nine times in ten, but another choice of orbitals often changes a share by 10 to 60% of itself, and typically moves a centre by 0.1 eV, or by 0.3 for an early metal's d and 0.7 for a metal's p."}, "notes": ["Our DFT code projects the states on free atoms' orbitals, made orthogonal by Löwdin's method, and our own script averages over energy, so counts and shares are approximate.", "A shell's centre is the mean energy of the middle 80% of its filled states, over all its element's atoms, and its marks are the means around their 10% and 90% points. Its count includes its share of the bonds, so a formally empty shell has one too.", "Energies are from the Fermi level, and states are counted down to −17 eV. A shell may have gaps between its marks, so its centre is a mean and needn't be a level. Weight in a distant band can pull a mark far out, and the centre too.", "Densities of states are of both spins, and are converged to about 5%, except beside narrow peaks and in dips. Those at the Fermi level are averaged over about 0.1 eV, so beside a steep edge they take in its tail.", "The rest of the states lies in shells that aren't named, such as most elements' outer s, or in no orbital, as between the atoms. Most metals' empty p shells aren't projected on, so their neighbours' counts and shares take in part of that weight.", "The d shell of Sc is wide enough to take in part of the neighbours' states, so its weight in the filled states and at the Fermi level can be too high.", "These states are calculated without spin–orbit coupling, which would split Se 4p."], "caution": "The crystal's structure or ground state is in some doubt; see the notes after the results.", "values": {"filled_shells": {"Sc 3d": {"electrons_per_atom": 1.8, "centre_eV": -3.31, "lower_mark_eV": null, "upper_mark_eV": -0.7}, "P 3p": {"electrons_per_atom": 4.1, "centre_eV": -3.37, "lower_mark_eV": -5.0, "upper_mark_eV": -2.3}, "Se 4p": {"electrons_per_atom": 4.8, "centre_eV": -4.6, "lower_mark_eV": -5.9, "upper_mark_eV": -3.0}}, "states_at_the_fermi_level_per_eV_per_atom": 0.24, "mean_states_per_eV_per_atom_in_ranges_from_the_fermi_level": {"−1.5 to 0 eV": 0.12, "−0.3 to 0 eV": 0.22, "0 to 0.3 eV": 0.28, "0 to 1.5 eV": 0.7}, "shares_at_the_fermi_level_percent": {"Sc 3d": 85, "P 3p": 6, "Se 4p": 3, "the rest": 6}, "states_at_the_fermi_level_per_eV_per_atom_of_its_element": {"Sc 3d": 0.41, "P 3p": 0.041, "Se 4p": 0.046}}, "structure": {"cell": {"a": 3.785, "c": 9.351}, "sites": [["Sc", "1a", 0, 0, 0], ["Sc", "2d", "1/3", "2/3", 0.3127], ["P", "2d", "1/3", "2/3", 0.8364], ["Se", "1b", 0, 0, 0.5]], "relaxed_in": "r²SCAN", "starting_structure": "a calculated one from the Open Quantum Materials Database"}, "ground_state": {"method": "r²SCAN", "program": "our DFT code", "energy_above_hull_meV_per_atom": 9, "magnetic_order": "none"}, "notes_on_the_results": {"notes": ["Part of Sc 3d lies far down, among the s bands, which pull its lower mark down to −8.2 eV, so that isn't given as a value.", "Within 1.5 eV of the Fermi level the density of states, per eV and atom and averaged over about 0.1 eV, is highest (1.10) at the upper end of that range. Within 1.5 eV of the Fermi level it is lowest (0.041) at −1.25 eV.", "The remaining notes are on the crystal's structure and ground state.", "The crystal lies 9 meV per atom above another structure of this formula, one built by analogy with a form of Sc₃P₂Te, in space group P6_3/mmc."]}, "run_times": {"this_property": ["Our DFT code, r²SCAN single point with density of states (6 atoms, 484 k-points, 2,800-point k-mesh for the density of states): 9 s on 16 vCPUs (AMD EPYC)."]}}